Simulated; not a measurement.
{"formula": "Fe2SeS3", "space_group": "Pm", "property": "second-order optical susceptibility", "method": {"name": "r²SCAN perturbation theory to third order, for the electrons at low frequency with the ions held", "program": "The DFT code, with our own scripts for the figures over directions", "known_error": "In our tests on CdTe, ZnGeP₂, GaAs and ZnO, whose gaps in r²SCAN are under 1.5 eV, the largest entries were 1.2, 1.2, 1.35 and 3.2 times those measured with infrared light (ZnO's by Zu et al., arXiv:2304.14532), and a smaller entry was far rougher."}, "notes": ["The response has local fields but no excitons, and keeps r²SCAN's own gap, which is about 1.1 eV on its k-mesh, though a mesh can miss the band edges.", "d is half of χ⁽²⁾, in Voigt's notation with x, y and z along a, b and c. Symmetry, and Kleinman's at low frequency, gives the entries that aren't listed, and all change sign in the inverted crystal.", "A powder's d is Kurtz and Perry's root mean square over orientations, which ignores phase matching. The largest d is a size, without its sign.", "A direction in square brackets is a lattice vector's."], "structure": {"cell": {"a": 4.528, "b": 3.431, "c": 5.496, "beta": 90.92}, "sites": [["Fe", "1a", 0, 0, 0], ["Fe", "1b", 0.4854, 0.5, 0.5123], ["Se", "1a", 0.7895, 0, 0.382], ["S", "1a", 0.2037, 0, 0.6358], ["S", "1b", 0.2919, 0.5, 0.1292], ["S", "1b", 0.7, 0.5, 0.8816]], "relaxed_in": "r²SCAN", "starting_structure": "a calculated one from the Open Quantum Materials Database"}, "values": {"powder_d_pm_per_V": 20.5, "largest_d_with_pump_and_harmonic_polarised_alike_pm_per_V": 37.5, "light_polarised_for_that_d": "along [201]", "d_pm_per_V": {"d11": 20.3, "d31": 14.4, "d13": 13.3, "d12": 11.8, "d32": 9.65, "d33": -5.24}, "refractive_indices_for_light_polarised": {"along b": 3.799, "at θ = 14° from z and φ = 0° from x": 4.045, "at θ = 76° from z and φ = 180° from x": 4.239}, "miller_ratio_pm_per_V": 0.006}, "ground_state": {"method": "r²SCAN", "program": "dft", "energy_above_hull_meV_per_atom": 31, "magnetic_order": "none"}, "notes_on_the_results": {"notes": ["Miller's ratio is the powder's d over the cube of the mean linear susceptibility. The run bounds its own numerical error at 0.23 pm/V in an entry of d.", "The remaining notes are on the crystal's structure and ground state.", "At its size, the gap in r²SCAN is typically 20 to 40% too narrow, by our tests, and can be under half the real one."]}, "run_times": {"this_property": ["r²SCAN DFPT Raman tensors and χ⁽²⁾ with their ground state (6 atoms, 175 k-points, 378-point k-mesh for the density and further k-points of its own for the field's response): 3.4 min on 16 vCPUs (Intel Xeon)."]}}